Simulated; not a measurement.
{"formula": "Li4FeSnO6", "space_group": "C2", "property": "band gap", "method": {"name": "HSE06, without phonons or spin–orbit coupling, but for the values that name the coupling", "program": "dft", "known_error": "In our tests on 44 magnetic insulators of 3d metals, HSE06 missed the measured gap, mostly an edge of absorption, by 0.7 eV on average, and was usually too wide."}, "notes": ["Whether the gap is direct is judged in the zone of the magnetic cell, which is twice as large as the crystal's primitive cell and folds its bands.", "HSE06 can hold up moments and open a false gap in a compound that is really a metal, as many with one d electron or a mixed valence are.", "That is with the moments along c, and is only an estimate, since a magnet's band edges may be other states in the two methods.", "The remaining notes are on the crystal's structure and ground state.", "r²SCAN+U can choose the wrong magnetic order, or give one to a crystal that really has none."], "structure": {"cell": {"a": 5.093, "b": 9.041, "c": 5.077, "beta": 108.25}, "sites": [["Li", "2a", 0, 0, 0], ["Li", "2a", 0, 0.3109, 0], ["Li", "2a", 0, 0.6724, 0], ["Li", "2b", 0, 0.1564, 0.5], ["Fe", "2b", 0, 0.8258, 0.5], ["Sn", "2b", 0, 0.4958, 0.5], ["O", "4c", 0.2304, 0.83, 0.2795], ["O", "4c", 0.2298, 0.6612, 0.7389], ["O", "4c", 0.2472, 0.9759, 0.7393]], "relaxed_in": "r²SCAN+U (U = 2.5 eV on Fe)", "starting_structure": "a calculated one from the Open Quantum Materials Database"}, "values": {"band_gap_eV": 1.52, "gap_type": "indirect", "least_direct_gap_eV": 1.74, "band_gap_with_spin_orbit_eV": 1.52, "sizes_of_the_largest_moments_within_atomic_spheres_μB": {"Fe": 3.35}}, "ground_state": {"method": "r²SCAN+U", "program": "dft", "energy_above_hull_meV_per_atom": 25, "band_gap_eV": 0.45, "band_gap_with_spin_orbit_eV": 0.44, "magnetic_order": "antiferromagnetic"}, "notes_on_the_results": {"notes": ["Spin–orbit coupling doesn't change the gap in r²SCAN+U on this structure, and so is taken not to change HSE06's."]}, "run_times": {"this_property": ["HSE06 single point with band energies (24 atoms, 36 k-points, bands at 7 k-points, spin-polarised): 72 s on 16 vCPUs (Intel Xeon)."]}}